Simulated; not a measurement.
{"formula": "YbPtIn2", "space_group": "Cmcm", "property": "orbital make-up of the electronic states", "method": {"name": "r²SCAN, with Löwdin's projections of the states", "program": "our DFT code", "known_error": "In our tests on 61 crystals, our DFT code and VASP agreed within 0.05 eV on a centre and 1 point on a share nine times in ten, but another choice of orbitals often changes a share by 10 to 60% of itself, and typically moves a centre by 0.1 eV, or by 0.3 for an early metal's d and 0.7 for a metal's p."}, "notes": ["Our DFT code projects the states on free atoms' orbitals, made orthogonal by Löwdin's method, and our own script averages over energy, so counts and shares are approximate.", "A shell's centre is the mean energy of the middle 80% of its filled states, over all its element's atoms, and its marks are the means around their 10% and 90% points. Its count includes its share of the bonds, so a formally empty shell has one too.", "Energies are from the Fermi level, and states are counted down to −12 eV, or −17 for Yb 5d, In 5s and In 5p. A shell may have gaps between its marks, so its centre is a mean and needn't be a level. Weight in a distant band can pull a mark far out, and the centre too.", "Densities of states are of both spins, and are converged to about 5%, except beside narrow peaks and in dips. Those at the Fermi level are averaged over about 0.1 eV, so beside a steep edge they take in its tail.", "The rest of the states lies in shells that aren't named, such as most elements' outer s, or in no orbital, as between the atoms. Most metals' empty p shells aren't projected on, so their neighbours' counts and shares take in part of that weight.", "The d shell of Yb is wide enough to take in part of the neighbours' states, so its weight in the filled states and at the Fermi level can be too high.", "The remaining notes are on the crystal's structure and ground state.", "r²SCAN binds trivalent Yb too weakly, by about 0.6 eV for each Yb atom beyond its usual error, and divalent YbCl₂ by 0.4, in our tests against measurement. It also puts Yb's filled 4f levels too high, which narrows the gap of a compound of divalent Yb or closes it."], "values": {"filled_shells": {"Yb 5d": {"electrons_per_atom": 1.8, "centre_eV": -3.59, "lower_mark_eV": -7.5, "upper_mark_eV": -0.5}, "Yb 4f": {"electrons_per_atom": 13.7, "centre_eV": -0.28, "lower_mark_eV": -0.4, "upper_mark_eV": -0.2}, "Pt 5d": {"electrons_per_atom": 9.0, "centre_eV": -3.49, "lower_mark_eV": -4.7, "upper_mark_eV": -2.2}, "In 5s": {"electrons_per_atom": 1.0, "centre_eV": -6.08, "lower_mark_eV": -8.7, "upper_mark_eV": -1.8}, "In 5p": {"electrons_per_atom": 2.1, "centre_eV": -3.12, "lower_mark_eV": -6.9, "upper_mark_eV": -0.5}}, "states_at_the_fermi_level_per_eV_per_atom": 0.75, "mean_states_per_eV_per_atom_in_ranges_from_the_fermi_level": {"−1.5 to 0 eV": 2.71, "−0.3 to 0 eV": 8.86, "0 to 0.3 eV": 0.53, "0 to 1.5 eV": 0.33}, "shares_at_the_fermi_level_percent": {"Yb 4f": 47, "In 5p": 27, "Yb 5d": 12, "Pt 5d": 6, "In 5s": 3, "the rest": 5}, "states_at_the_fermi_level_per_eV_per_atom_of_its_element": {"Yb 5d": 0.38, "Yb 4f": 1.43, "Pt 5d": 0.19, "In 5s": 0.045, "In 5p": 0.4}}, "structure": {"cell": {"a": 4.386, "b": 10.348, "c": 7.849}, "sites": [["Yb", "4c", 0, 0.0685, 0.25], ["Pt", "4c", 0, 0.7816, 0.25], ["In", "8f", 0, 0.3582, 0.0513]], "relaxed_in": "r²SCAN", "starting_structure": "a calculated one from the Materials Project"}, "ground_state": {"method": "r²SCAN", "program": "our DFT code", "energy_above_hull_meV_per_atom": 0, "magnetic_order": "none"}, "notes_on_the_results": {"notes": ["Within 1.5 eV of the Fermi level the density of states, per eV and atom and averaged over about 0.1 eV, is highest (15.80) at −0.30 eV. It stays above half of that from −0.38 to −0.18 eV. Within 1.5 eV of the Fermi level it is lowest (0.17) at +1.20 eV.", "These states are calculated without spin–orbit coupling, which would split In 5p, Pt 5d and Yb 4f."]}, "run_times": {"this_property": ["Our DFT code, r²SCAN single point with density of states (8 atoms, 405 k-points, 2,304-point k-mesh for the density of states): 34 s on 16 vCPUs (AMD EPYC)."]}}